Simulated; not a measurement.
{"material": "Pm-3m HoRh(110) on Ia-3 AgSbF₆(110)", "family": "metals on semiconductors and insulators", "design": {"substrate": "AgSbF6", "film": "HoRh", "fit": 1}, "method": "One abrupt interface between two stoichiometric slabs in vacuum, at 0 K, with the film strained to the substrate. Indices are on the axes of each space group's standard setting. Each crystal was relaxed beforehand in r²SCAN+rVV10 in VASP. The learned potential PET-MAD ranked its faces and endings, and with D3 chose the arrangement, and but for magnetic metals and some other magnets set the film's thinning and inner displacements and each slab's far face, which DFT holds as they are. r²SCAN+rVV10 in our DFT code (PAW, 480 eV, dipole correction) relaxed up to 6 Å on each side of the interface, and the same atoms of each slab alone, for up to three pairs of endings. The values are those of the pair with the highest work of separation less the cost of its two cuts, which is the potential's less what the bare slabs gain in DFT. Band edges are those of the unstrained bulk crystals in HSE06, plus any spin–orbit shift from r²SCAN in VASP, lined up by the atoms' potentials in each slab's middle, and followed to the interface along any field there.", "check_against_measurements": {"summary": "The barriers were compared with published measurements on 249 pairs, whatever face was measured and with a pair's two barriers related by its measured gap, and were 0.45 eV off for electrons and 0.53 for holes (root mean square), with the largest misses on wide gaps. Their differences between two substrates under one metal beat predicting none, though for electrons only narrowly without the gaps of over 5 eV, but those between two metals on one substrate didn't: they were 0.44 eV off against 0.38, though 70% of those measured at 0.2 eV or more had the right sign. The works were compared with those of 62 pairs, mostly from liquid drops on ceramics or glass and then raised by 28% (the median by which the solid metals' calculated surface energies exceed their liquids' measured surface tensions), and were 0.76 J/m² too high on average, most of all on nitrides, SiC and diamond, and their differences were worse than predicting none (1.04 against 0.54 J/m²). The dipole is unchecked. Where two metals' barriers were calculated to differ by 0.65 eV or more, the measured difference was typically a third of that, so a ranking of metals is the calculation's, and may not hold in real contacts. The 25 electron barriers that were calculated at 0.6 eV or less, with 1.5 eV or more for holes, were 0.5 eV too low on average. About a fifth of the library was added after this comparison: most of its magnets, ordered alloys and semimetals, every crystal of over 24 atoms, and those with Pr, Nd or a noble gas. Eleven electron barriers with those metals, seven of them Cr's, were then 0.77 eV off, or 0.43 without Cr on BN, which was 2.2 eV too low. Three more were stopped unfinished.", "properties": {"electron barrier": {"bar": "missed, with an error in a change of substrate of 0.63 eV, against a bar of 0.40 and 1.31 for predicting no change", "least_change_taken_as_resolved": "0.65 eV"}, "hole barrier": {"bar": "missed, with an error in a change of substrate of 0.80 eV, against a bar of 0.40 and 1.71 for predicting no change", "least_change_taken_as_resolved": "0.8 eV"}}, "failed": {"a barrier's change between two metals on one substrate": "an error of 0.44 eV, against a bar of 0.40 and 0.38 for predicting no change", "work of separation": "an error in a change of 1.04 J/m², against a bar of 0.45 and 0.54 for predicting no change"}}, "known_limit": "Against measurements of liquid metals on crystals with a gap, this method's works of separation did worse than predicting no change. They are those of ideal, clean faces, and can be many times the measured ones, above all on diamond, SiC and nitrides. Where our DFT code holds a lanthanide's 4f shell in the core, it uses pslibrary's PAW files with an added f projector. That projector was set by agreement with VASP, so a repeat in VASP isn't wholly independent.", "warnings": ["The 4f electrons of Ho are held in the core, as for a trivalent atom, by pslibrary's PAW files with an added f projector that was set by agreement with VASP.", "Only those faces of AgSbF₆ that have small cells were tried, so it may have one of lower energy.", "Nothing tests how far the two crystals would react in time, or whether this interface could be grown. Other faces, endings or oxygen contents can give very different values."], "caution": "Some of these results are doubtful; see the notes after them.", "substrate": {"formula": "AgSbF6", "space_group": "Ia-3", "lattice_lengths_A": [9.587, 9.587, 9.587], "face": "(110)", "cells_in_the_ending": 1, "outer_planes_before_relaxing": "F, F₂ at 0.5 Å, F₂ at 1.3 Å, Ag₂Sb₂F at 1.7 Å (the cut goes through a plane of F₃, and leaves it partly filled, with F)", "on_the_relaxed_bare_face": "each element's outermost atom lies at a depth of 0.0 Å for F, 1.8 Å for Sb and 2.0 Å for Ag", "hse06_gap_eV": 3.34, "r2scan_rvv10_gap_without_spin_orbit_coupling_eV": 2.0, "spin_orbit_coupling_included": true, "bare_ionisation_energy_eV": 9.08, "bare_electron_affinity_eV": 5.75}, "film": {"formula": "HoRh", "space_group": "Pm-3m", "lattice_lengths_A": [3.374, 3.374, 3.374], "face": "(110)", "cells_in_the_ending": 1, "outer_planes_before_relaxing": "HoRh, HoRh at 2.4 Å", "on_the_relaxed_bare_face": "each element's outermost atom lies at a depth of 0.0 Å for Ho and 0.2 Å for Rh", "note": "The lattice lengths are the unstrained crystal's, and the bare levels the strained film's.", "bare_work_function_eV": 3.78}, "fit": "4 cells of HoRh(110) on 1 of AgSbF₆(110), with [1-1-2] along [1-1-1], in 65.0 Å² and 136 atoms; the film is strained by +0.5% and +0.5% in the plane and −0.3% along its normal", "values": {"electron_barrier_eV": -0.07, "hole_barrier_eV": 3.41, "work_of_separation_J_per_m2": 3.35, "shortest_distance_across_A": 2.18, "interface_dipole_eV": -1.9}, "standard_errors": {"electron_barrier_eV": 0.2, "hole_barrier_eV": 0.2, "interface_dipole_eV": 0.2}, "definitions": {"electron_barrier_eV": "The substrate's conduction edge less the Fermi level.", "hole_barrier_eV": "The Fermi level less the substrate's valence edge.", "work_of_separation_J_per_m2": "The energy to part the interface into two relaxed slabs, with the film still strained.", "shortest_distance_across_A": "The shortest distance between an atom of the substrate and one of the film.", "interface_dipole_eV": "How far joining raises the film's levels against the substrate's, from where a common vacuum level puts them.", "standard_errors": "Rough allowances for tied endings, a field in a slab, charge in r²SCAN's bands or a semimetal's gap on the k-mesh. They aren't statistical, and leave out the method's own error."}, "search": ["the learned potential PET-MAD, with D3's dispersion, relaxed 32 placings, and has a work of separation of 3.51 J/m² for this one", "AgSbF₆ ends, before relaxing and in one cell of its face, in F, F₂ at 0.5 Å, F₂ at 1.3 Å, Ag₂Sb₂F at 1.7 Å (the cut goes through a plane of F₃, and leaves it partly filled, with F)", "HoRh ends, before relaxing and in one cell of its face, in HoRh, HoRh at 2.4 Å", "the potential has no spin, and was given Y in place of Ho"], "other_endings": [], "bonding": "shortest distance across 2.18 Å (Ho–F, the film's atom first); contacts within 1.17 times their covalent radii and 0.7 Å of both atoms' shortest: Ho–F 21.5 per nm² at 2.18–2.34 Å, Rh–F 1.5 per nm² at 2.30 Å, Rh–Ag 1.5 per nm² at 2.59 Å", "structure": {"cell_A": [[8.303, 0.0, 0.0], [-2.768, 7.828, 0.0], [0.0, 0.0, 46.08]], "symbols": "F F F F F F Ag Ag Sb Sb F F F F F F F F F F F F Ag Ag Sb Sb F F F F F F F F F F F F Ag Ag Sb Sb F F F F F F F F F F F F Ag Ag Sb Sb F F F F F F F F F F F F Ag Ag Sb Sb F F F F F F F F F F F F Ag Ag Sb Sb F F F F F F Ho Rh Ho Rh Ho Rh Ho Rh Ho Rh Ho Rh Ho Rh Ho Rh Ho Rh Ho Rh Ho Rh Ho Rh Ho Rh Ho Rh Ho Rh Ho Rh Ho Rh Ho Rh Ho Rh Ho Rh", "substrate_atoms": 96, "positions_from_the_learned_potential_A": [[0.07, 5.85, 6.84], [5.53, 2.81, 7.21], [4.97, 0.15, 7.62], [6.12, 5.53, 8.31], [-0.12, 3.69, 8.44], [7.21, 1.08, 8.52], [1.14, 1.67, 9.19], [3.84, 6.22, 8.87], [5.38, 1.67, 8.68], [-0.3, 5.57, 8.64], [3.55, 2.15, 8.91], [-0.41, 7.45, 8.95], [1.57, 5.63, 9.09], [5.88, 3.04, 9.9], [5.26, 0.48, 10.19], [5.4, 7.19, 10.46], [-0.65, 5.33, 10.51], [1.64, 3.37, 10.8], [3.86, 4.9, 11.02], [-0.57, 1.71, 11.62], [1.79, 0.5, 11.86], [3.9, 2.43, 11.97], [6.61, 3.87, 12.11], [4.17, 0.06, 12.32], [2.75, 3.93, 12.23], [5.53, 7.83, 12.25], [1.64, 5.46, 12.47], [3.73, 7.33, 12.6], [6.08, 6.11, 12.84], [1.64, 2.94, 13.43], [3.89, 4.46, 13.67], [6.08, 2.29, 13.83], [0.14, 0.62, 14.03], [0.14, 7.11, 14.19], [-0.54, 4.49, 14.44], [3.73, 1.89, 15.02], [5.67, 0.09, 15.27], [1.8, 5.32, 15.38], [4.15, 5.87, 15.63], [1.38, 1.96, 15.63], [0.0, 5.87, 15.63], [5.54, 1.96, 15.63], [-1.8, 6.43, 15.87], [5.4, 3.82, 15.99], [7.34, 2.02, 16.23], [0.54, 7.25, 16.82], [-0.14, 4.63, 17.06], [2.63, 3.29, 17.22], [5.0, 1.62, 17.42], [4.41, 7.28, 17.58], [1.12, 0.97, 17.83], [2.23, 5.64, 18.41], [4.57, 4.41, 18.66], [-1.64, 6.31, 18.77], [4.15, -0.0, 19.02], [-1.38, 3.91, 19.02], [0.0, -0.0, 19.02], [2.77, 3.91, 19.02], [7.18, 1.51, 19.26], [0.96, 3.42, 19.37], [3.31, 2.19, 19.62], [4.41, 6.86, 20.21], [1.12, 0.54, 20.45], [0.54, 6.21, 20.61], [2.91, 4.54, 20.81], [5.67, 3.2, 20.97], [5.0, 0.57, 21.22], [-1.92, 5.91, 21.82], [-0.03, 4.1, 22.14], [7.44, 1.4, 22.1], [1.5, 2.32, 21.76], [3.97, 6.15, 22.34], [5.66, 1.93, 22.38], [-0.11, 5.99, 22.38], [3.81, 2.52, 22.82], [2.6, 0.02, 22.73], [1.65, 5.97, 23.14], [6.11, 3.2, 23.71], [5.42, 0.68, 23.84], [5.39, 7.47, 23.86], [-0.69, 5.72, 24.23], [1.6, 3.01, 24.02], [3.81, 4.8, 24.44], [7.61, 0.6, 26.28], [1.97, 0.31, 25.56], [5.08, 1.07, 27.73], [-0.84, 3.49, 27.36], [1.56, 7.32, 25.61], [3.23, 3.05, 25.03], [-2.32, 6.89, 25.6], [1.99, 4.16, 26.21], [3.27, 6.51, 27.24], [0.46, 6.07, 27.6], [2.32, 2.65, 28.49], [4.27, 4.15, 27.93], [-1.99, 7.35, 27.95], [7.26, 0.34, 39.24], [-1.04, 3.27, 38.98], [0.34, 2.29, 36.77], [5.88, 1.31, 36.85], [7.26, 0.34, 34.36], [-1.04, 3.27, 34.36], [0.36, 2.32, 31.89], [5.86, 1.29, 31.94], [7.05, 0.3, 28.58], [7.05, 2.95, 29.89], [-1.04, 6.21, 39.24], [1.72, 1.31, 38.98], [3.11, 0.33, 36.77], [-2.43, 7.18, 36.85], [-1.04, 6.21, 34.36], [1.73, 1.31, 34.36], [3.09, 0.34, 32.05], [-2.43, 7.15, 31.87], [-0.94, 6.05, 29.42], [1.6, 1.08, 29.95], [4.49, 2.3, 39.24], [4.49, 5.22, 38.98], [5.88, 4.25, 36.77], [3.11, 3.27, 36.85], [4.49, 2.29, 34.36], [4.49, 5.23, 34.36], [5.88, 4.21, 32.03], [3.12, 3.27, 32.01], [4.39, 2.38, 29.36], [4.7, 5.38, 29.9], [1.73, 4.25, 39.24], [1.72, 7.18, 38.98], [3.11, 6.21, 36.77], [0.34, 5.23, 36.85], [1.73, 4.25, 34.36], [1.73, 7.18, 34.36], [3.11, 6.19, 31.93], [0.36, 5.23, 31.98], [2.2, 4.88, 28.31], [1.64, 7.24, 29.95]], "relaxed_positions_A": [[0.07, 5.85, 6.84], [5.53, 2.81, 7.21], [4.97, 0.15, 7.62], [6.12, 5.53, 8.31], [-0.12, 3.69, 8.44], [7.21, 1.08, 8.52], [1.14, 1.67, 9.19], [3.84, 6.22, 8.87], [5.38, 1.67, 8.68], [-0.3, 5.57, 8.64], [3.55, 2.15, 8.91], [-0.41, 7.45, 8.95], [1.57, 5.63, 9.09], [5.88, 3.04, 9.9], [5.26, 0.48, 10.19], [5.4, 7.19, 10.46], [-0.65, 5.33, 10.51], [1.64, 3.37, 10.8], [3.86, 4.9, 11.02], [-0.57, 1.71, 11.62], [1.79, 0.5, 11.86], [3.9, 2.43, 11.97], [6.61, 3.87, 12.11], [4.17, 0.06, 12.32], [2.75, 3.93, 12.23], [5.53, 7.83, 12.25], [1.64, 5.46, 12.47], [3.73, 7.33, 12.6], [6.08, 6.11, 12.84], [1.64, 2.94, 13.43], [3.89, 4.46, 13.67], [6.08, 2.29, 13.83], [0.14, 0.62, 14.03], [0.14, 7.11, 14.19], [-0.54, 4.49, 14.44], [3.73, 1.89, 15.02], [5.67, 0.09, 15.27], [1.8, 5.32, 15.38], [4.15, 5.87, 15.63], [1.38, 1.96, 15.63], [0.0, 5.87, 15.63], [5.54, 1.96, 15.63], [-1.8, 6.43, 15.87], [5.4, 3.82, 15.99], [7.34, 2.02, 16.23], [0.54, 7.25, 16.82], [-0.14, 4.63, 17.06], [2.63, 3.29, 17.22], [5.0, 1.62, 17.42], [4.41, 7.28, 17.58], [1.12, 0.97, 17.83], [2.23, 5.64, 18.41], [4.57, 4.41, 18.66], [-1.64, 6.31, 18.77], [4.15, 0.0, 19.02], [-1.38, 3.91, 19.02], [0.0, 0.0, 19.02], [2.77, 3.91, 19.02], [7.18, 1.51, 19.26], [0.96, 3.42, 19.37], [3.31, 2.19, 19.62], [4.41, 6.86, 20.21], [1.12, 0.54, 20.45], [0.54, 6.21, 20.61], [2.91, 4.54, 20.81], [5.67, 3.2, 20.97], [5.0, 0.57, 21.22], [-1.91, 5.88, 21.82], [-0.01, 4.07, 22.06], [7.43, 1.39, 22.09], [1.55, 2.26, 21.87], [3.97, 6.21, 22.42], [5.65, 1.94, 22.4], [-0.1, 5.94, 22.38], [3.83, 2.49, 22.83], [2.6, -0.03, 22.76], [1.67, 5.92, 23.13], [6.15, 3.21, 23.72], [5.48, 0.64, 23.83], [5.5, 7.47, 23.89], [-0.67, 5.62, 24.22], [1.54, 3.0, 24.09], [3.77, 4.74, 24.51], [7.75, 0.46, 26.35], [1.97, -0.03, 25.81], [5.25, 1.2, 27.46], [-0.67, 3.5, 27.46], [1.6, 7.31, 25.65], [3.1, 3.08, 25.23], [-2.38, 6.67, 25.59], [1.8, 4.27, 26.2], [3.25, 6.47, 27.23], [0.57, 6.21, 27.81], [2.26, 2.61, 28.42], [4.06, 3.84, 27.27], [-2.47, 6.59, 28.02], [7.36, 0.54, 39.14], [-0.95, 3.46, 38.88], [0.44, 2.49, 36.67], [5.98, 1.51, 36.75], [7.36, 0.53, 34.26], [-0.94, 3.47, 34.26], [0.47, 2.54, 31.77], [5.93, 1.44, 31.95], [7.01, 0.28, 28.5], [6.96, 2.92, 29.9], [-0.94, 6.41, 39.14], [1.82, 1.51, 38.88], [3.21, 0.53, 36.67], [-2.33, 7.38, 36.75], [-0.94, 6.4, 34.26], [1.82, 1.51, 34.26], [3.15, 0.55, 31.94], [-2.35, 7.29, 31.92], [-0.89, 6.14, 29.46], [1.45, 1.03, 29.89], [4.59, 2.49, 39.14], [4.59, 5.42, 38.88], [5.98, 4.44, 36.67], [3.21, 3.47, 36.75], [4.59, 2.49, 34.26], [4.59, 5.42, 34.26], [5.96, 4.37, 31.97], [3.2, 3.47, 31.94], [4.38, 2.41, 29.1], [4.53, 5.13, 29.94], [1.82, 4.45, 39.14], [1.82, 7.38, 38.88], [3.21, 6.4, 36.67], [0.44, 5.42, 36.75], [1.82, 4.44, 34.26], [1.82, 7.38, 34.26], [3.21, 6.39, 31.87], [0.43, 5.42, 31.95], [2.26, 4.85, 28.32], [1.79, 7.48, 29.96]], "largest_force_eV_per_A": 0.047}, "notes_on_the_results": {"warnings": ["AgSbF₆'s bare levels, and so the dipole, are those of its partly filled plane, and may be far from a real surface's. So may the line-up, where the crystals hardly bond.", "The Fermi level has reached r²SCAN's own conduction band, whose carriers hold it back, so the barriers are less sure. The edges are read just behind the relaxed atoms.", "A negative barrier's size isn't reliable, since the edges were corrected after the charge had settled, and the k-mesh misses the band's extremum. It means that there is little or no barrier, and that the other is about the gap.", "The joined cell has rearranged, moving an atom of F in AgSbF₆ by 3.1 Å and an atom of Ho in HoRh by 1.3 Å, and another search could end elsewhere.", "The crystals have begun to react or mix, and the values include that. These atoms have lost at least half of their shortest bonds to their own crystal, and are bonded to the other: 4 F of AgSbF₆ (from Sb to Ho), 1 Ag of AgSbF₆ (from F to Rh) and 1 Ho of HoRh (from Rh to F).", "AgSbF₆ relaxed to a volume 6% under that of the measured structure from which it started."]}, "run_times": ["structure search with the learned potential PET-MAD and D3 (136 atoms): 772 s on 16 vCPUs (AMD EPYC).", "r²SCAN+rVV10 potentials and edges of a bulk crystal in our DFT code (32 atoms): 9 s on 16 vCPUs (AMD EPYC).", "HSE06 band edges of a bulk crystal in our DFT code (32 atoms): 10 s on 60 vCPUs (AMD EPYC).", "r²SCAN+rVV10 relaxation of a slab in our DFT code, 3 runs (40 to 136 atoms): 36 to 925 s each on 16 vCPUs (Intel Xeon).", "r²SCAN+rVV10 single point of a slab in our DFT code, 3 runs (40 to 136 atoms): 41 to 398 s each on 16 vCPUs (Intel Xeon)."]}